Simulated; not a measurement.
{"formula": "SnS2", "space_group": "P-3m1", "property": "the optical frequencies, with the atoms that move in each", "method": {"name": "lattice dynamics at Γ, starting from the crystal as relaxed in B3LYP", "program": "our DFT code", "run_in": "B3LYP", "as_run": ["Our DFT code calculated the vibrations at Γ by perturbation theory in B3LYP, for the relaxed crystal."], "in_general": "The harmonic frequencies at the zone centre of the primitive cell are calculated in the ground state's own method and magnetic order, for a metal or an insulator. They leave out the longitudinal shift, anharmonicity and the rest of the zone, so they can't show that a crystal is stable. Against 15 or more crystals' measurements, r²SCAN's and HSE06's highest frequency was typically 2 or 3% off, more if soft. Our DFT code gives the force constants, or VASP the forces on displaced atoms, from which our own scripts take them. The scripts impose the crystal's symmetry and the acoustic sum rule, and find the modes."}, "notes": ["Our DFT code calculated the vibrations at Γ by perturbation theory in B3LYP, for the relaxed crystal."], "caution": "Some of these results are doubtful; see the notes after them.", "values": {"lowest_optical_vibration_at_Γ_in_cm⁻¹": 189, "highest_vibration_at_Γ_without_the_longitudinal_shift_in_cm⁻¹": 340}, "structure": {"cell": {"a": 3.74, "c": 8.835}, "sites": [["Sn", "1a", 0, 0, 0], ["S", "2d", "1/3", "2/3", 0.1643]], "relaxed_in": "B3LYP", "starting_structure": "a measured one from the Crystallography Open Database"}, "notes_on_the_results": {"notes": ["Optical vibrations at Γ in cm⁻¹, each with the element that has the largest share of its kinetic energy: 189 (×2, 100% S), 190 (×2, 65% S), 301 (100% S), 340 (65% S). In a polar crystal these are the transverse frequencies.", "Each element's frequency in cm⁻¹, if one of its atoms moved in every primitive cell, all in step, with the other atoms held, as a root mean square over sites and directions: Sn 148 and S 217. That leaves out the forces between an atom and its own copies, the nearest 3.7 Å away, so an atom that moved alone could be far faster. The root mean square of all the frequencies at Γ, with the three acoustic ones as zero, is 197 cm⁻¹."], "on_the_method": {"caveats": ["Its layers, chains or molecules are all but unbound in this functional, so its volume probably depends on where the relaxation stopped."]}}, "run_times": {"this_calculation": ["Our DFT code, B3LYP DFPT Γ-point phonons with their ground state (3 atoms, 144 k-points): 1.9 min on 16 vCPUs (Intel Xeon)."]}}